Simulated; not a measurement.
{"formula": "Li2Pt3B", "space_group": "P4_332", "property": "relaxed structure and ground state", "method": {"name": "LDA", "program": "dft", "in_general": "The crystal is relaxed with density functional theory in a plane-wave PAW code, using LDA, the local density approximation, with spin. DFT starts from a learned potential's guess (PET-MAD or PET-OMat) where that lies near the starting structure, and from the starting structure too where the guess goes far. A few collinear magnetic orders are tried wherever a moment survives, and the relaxation keeps the starting symmetry unless such an order lowers it. All this is at 0 K, for perfectly ordered crystals, without zero-point energy, spin–orbit coupling, a Hubbard U or long-range dispersion forces.", "caveats": ["Its PAW files were made for PBE, and in tests two programs' LDA formation energies typically differed by 0.01 eV per atom, and by 0.02 in oxides."]}, "structure": {"cell": {"a": 6.702}, "sites": [["Li", "8c", 0.4457, 0.4457, 0.4457], ["Pt", "12d", 0.125, 0.6895, 0.5605], ["B", "4a", 0.125, 0.125, 0.125]], "relaxed_in": "LDA", "starting_structure": "a measured one from the Crystallography Open Database", "before_relaxation": {"space_group": "P4_332", "cell": {"a": 6.755}, "sites": [["Li", "8c", 0.457, 0.457, 0.457], ["Pt", "12d", 0.125, 0.6921, 0.5579], ["B", "4a", 0.125, 0.125, 0.125]]}}, "values": {"volume_Å3_per_atom": 12.54, "density_g_per_cm3": 13.46, "formation_energy_eV_per_atom": -0.573, "band_gap_eV": 0.0, "magnetic_order": "none"}, "measured": ["Measured at an unlisted temperature: a = 6.755 Å (Eibenstein and Jung, Journal of Solid State Chemistry, 1997; COD 1511225). The relaxed volume is 2.3% smaller. In the measured cell, the relaxed fractional coordinates put every atom within 0.14 Å of its measured place. One Pt atom's 2 nearest Li in the measured crystal lie at a mean of 2.63 Å, and in the relaxed one the same atoms lie at a mean of 2.72 Å. Either the calculation or the measurement may be at fault, since published coordinates are often much less sure than the cell."], "notes_on_the_results": {"notes": ["Relaxed Li₂Pt₃B: space group P4_332, 24 atoms in the primitive cell, 12.54 Å³ per atom, 13.46 g/cm³", "Neighbours: Li has 3 Li at 2.55 Å and 9 Pt (3 at 2.72, 3 at 2.78 and 3 at 2.81 Å). Pt has 2 B at 2.13 Å (149° apart), 6 Li (2 at 2.72, 2 at 2.78 and 2 at 2.81 Å) and 4 Pt at 2.73 Å. B has 6 Pt at 2.13 Å.", "Formation energy: −0.573 eV per atom, from bcc Li (space group Im-3m), fcc Pt (space group Fm-3m) and α-rhombohedral B (space group R-3m).", "Magnetism: no moments. No lower state came from starting with parallel spins.", "Band gap (LDA): none, so it is a metal. The density of states at the Fermi level, averaged over about 0.1 eV, is 0.37 per eV per atom."]}, "run_times": {"this_calculation": ["LDA single point, 5 runs (24 atoms): from 7 s (32 k-points, spin-polarised) to 26 s (108 k-points, spin-polarised, light settings) on 4 vCPUs, summing to 74 s.", "LDA relaxation (24 atoms, 128 k-points, 5 steps): 19 s on 4 vCPUs (AMD EPYC).", "LDA single point with band energies (24 atoms, 256 k-points, bands at 48 k-points): 13 s on 16 vCPUs (AMD EPYC).", "Together these used 9.7 vCPU-minutes."]}}